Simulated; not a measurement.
{"material": "amorphous SiO₂/largely crystalline HfO₂ with an oxide layer of 50% Ag and 50% Ba", "family": "dipole layers between amorphous silica and largely crystalline hafnia", "design": {"dopant": "Ag", "codopant": "Ba", "share": 50}, "added_cations_1e14_per_cm2": {"Ag": 3.63, "Ba": 3.63}, "method": "Learned potentials made this structure. NEP89 quenched the two films, and PET-MAD relaxed them, and then, with every mass set to 25 u, melted the middle of the stack at 5000 K, held it at 3200 K for 4.5 ps, cooled it to 1400 K in 9 ps and then to 100 K, and relaxed it. r²SCAN at 500 eV (PAW, Γ point, dipole correction) then relaxed it for up to 12 steps, towards 0.12 eV/Å. Atoms tagged 0 stayed where the potentials put them, and those tagged 2 moved as one body. The undoped stacks' and crystalline oxides' values were calculated beforehand in the DFT code, with the same PAW files. A threshold shift is the vacuum step of a blank, which is the same stack with a layer of HfO₂, less this stack's.", "check_against_measurements": "This method missed its check: for six elements, differences between mean shifts were 0.32 V off, where 0.25 was allowed and predicting no change gives 0.44. That supports a large change's direction, and not its size. The other quantities are unchecked. No measured shift was compared for Ag. No measured shift was compared for Ba.", "limits": "There is no silicon channel, gate metal or fixed charge, and the layer was put at the interface by hand. The potentials have no explicit long-range electrostatics. PET-MAD's energies favour large dipoles more than r²SCAN's do, so it probably exaggerates differences between layers. The slab's free faces can set its gap. The melt's height is fixed by an assumed volume for each oxide, which the added thickness mostly repeats.", "note": "This is one small glass. Its step scatters from glass to glass by 0.6 to 1.2 V, depending on the layer, so only the mean of many is a prediction. A state's shares are as the DFT code divides it among the atoms, and another division would give other shares.", "zero_of_the_shifts": "The blank only adds HfO₂ to HfO₂, which should shift nothing, yet its vacuum step lies 0.26 ± 0.05 V from that of the stack with no layer, for an unknown cause. So the zero of these shifts is unsure by about that much, and those from the blank were mostly more negative than the measured ones.", "threshold_shift_of_all_cells_V": {"mean": -1.157, "standard_error": 0.089, "cells": 121, "mean_from_the_stack_with_no_layer": -0.899}, "r2SCAN": {"vacuum_step_hafnia_less_silica_eV": 0.348, "slab_gap_eV": 2.29, "highest_filled_state_shares": {"O": 0.4, "Si": 0.01, "Hf": 0.02, "Ba": 0.0, "Ag": 0.57}, "lowest_empty_state_shares": {"O": 0.6, "Si": 0.16, "Hf": 0.0, "Ba": 0.01, "Ag": 0.23}, "threshold_shift_V": -1.744, "largest_force_left_eV_per_angstrom": 0.079, "dopants": {"Ag": {"effective_coordination_number": 3.57, "oxygen_bond_angstrom": 2.287, "share_of_its_oxygens_on_Si": 0.71, "share_of_its_oxygens_on_Hf": 0.36}, "Ba": {"effective_coordination_number": 5.34, "oxygen_bond_angstrom": 2.684, "share_of_its_oxygens_on_Si": 0.53, "share_of_its_oxygens_on_Hf": 0.68}}, "Si_O_Si_bridges": 41, "oxygens_on_one_Si": 14, "O_O_bonds": 0}, "structure_from_the_learned_potentials": {"cell_angstrom": [10.5, 10.5, 29.0], "elements": "O O Si O Si O O O O O Si Si O O O O O O O Si O O Si O O O O O Si O O O O Si O Si O Si O O Si O O O Si O O O Si O Si Si Si Si Si O O O O O O O O O Si Si Si Si O Si O Si O O O Hf O O O O O O O Hf Hf O O O O O Hf Hf O O O O O O Hf Hf O O Hf O Hf O O Hf Hf O Hf Hf O O Hf O Hf O O Hf O O O O O O Hf O Hf O O Hf O O O Hf O Hf Hf O O Hf Hf O Ba O O Ag Ba Ba O O Ag Ba Ag O Ag O", "tags": "11101100100001111100010011001010101110101001101101000000001100000111111121221212111222211121221111211111122112211222122221212222112211121122211211111111111111", "positions_angstrom": [[0.414, 5.35, 12.368], [10.407, 4.667, 9.713], [1.283, 0.728, 9.299], [2.556, 7.418, 8.696], [0.638, 4.468, 13.81], [9.987, 0.191, 13.852], [2.048, 0.667, 7.87], [3.734, 3.728, 5.936], [1.304, 9.625, 9.8], [0.396, 8.59, 7.652], [4.088, 7.032, 8.346], [5.14, 9.681, 6.817], [4.251, 5.845, 7.259], [9.888, 4.125, 14.782], [6.294, 8.991, 10.185], [2.289, 5.127, 17.69], [0.456, 7.21, 10.125], [2.903, 6.366, 11.71], [7.866, 5.01, 7.547], [4.957, 4.532, 6.62], [5.914, 10.472, 8.019], [8.26, 10.434, 9.231], [1.022, 4.642, 8.51], [4.654, 8.32, 7.556], [8.587, 1.958, 10.839], [7.119, 0.16, 12.128], [7.579, 8.41, 7.848], [7.849, 2.363, 8.286], [2.083, 5.938, 16.177], [9.134, 9.117, 5.775], [1.789, 5.242, 14.732], [1.551, 3.405, 7.598], [6.981, 4.333, 9.908], [1.189, 8.236, 9.0], [8.514, 6.403, 13.928], [10.378, 5.85, 10.899], [4.956, 9.218, 12.638], [7.139, 3.821, 8.366], [4.487, 4.295, 11.019], [9.204, 5.132, 5.404], [3.497, 5.542, 10.532], [6.347, 9.361, 5.742], [3.873, 10.435, 6.144], [2.416, 4.941, 9.421], [6.331, 9.249, 11.86], [7.524, 7.031, 5.661], [6.637, 5.328, 12.302], [1.884, 1.461, 10.556], [2.306, 0.413, 6.286], [8.224, 2.328, 13.426], [7.704, 5.474, 5.998], [7.001, 9.549, 8.842], [0.225, 5.644, 5.792], [2.143, 3.384, 6.056], [7.676, 8.526, 6.222], [5.615, 3.677, 7.837], [6.231, 4.824, 5.592], [2.024, 1.841, 5.552], [4.682, 6.469, 9.723], [10.316, 1.356, 8.904], [0.423, 7.21, 5.336], [0.58, 5.734, 7.385], [1.295, 9.807, 5.62], [1.266, 4.502, 5.227], [0.193, 8.676, 6.06], [6.095, 4.166, 11.292], [7.833, 6.486, 12.526], [8.771, 1.457, 9.322], [8.812, 6.224, 11.198], [2.052, 0.07, 16.136], [3.562, 0.597, 16.073], [7.576, 1.72, 12.119], [9.221, 6.864, 21.938], [1.499, 2.562, 19.208], [7.472, 9.617, 23.712], [5.724, 8.328, 23.332], [4.129, 3.097, 19.517], [2.226, 4.344, 21.749], [1.75, 10.207, 17.787], [3.976, 1.934, 23.771], [1.779, 9.367, 15.135], [0.502, 5.304, 19.996], [9.5, 2.822, 18.346], [9.228, 3.086, 23.336], [0.473, 0.5, 22.238], [5.73, 4.336, 21.752], [0.477, 1.934, 23.765], [2.37, 7.628, 18.801], [7.461, 5.54, 20.094], [5.061, 8.311, 18.329], [9.222, 8.329, 23.331], [7.506, 6.959, 18.22], [3.969, 9.618, 23.706], [7.473, 7.177, 23.759], [6.202, 0.254, 17.845], [5.842, 5.66, 18.036], [3.901, 10.38, 20.055], [9.202, 0.187, 18.08], [7.473, 5.745, 22.232], [7.624, 1.703, 18.068], [3.526, 6.704, 16.18], [7.486, 2.975, 19.845], [4.06, 6.656, 18.172], [0.461, 0.263, 20.052], [2.08, 9.427, 19.659], [3.971, 7.179, 23.758], [3.974, 4.374, 23.704], [9.791, 1.94, 14.716], [0.364, 1.351, 18.181], [0.469, 9.62, 23.703], [3.972, 5.747, 22.232], [9.148, 9.427, 19.637], [7.36, 8.356, 19.671], [7.478, 1.932, 23.773], [3.974, 0.5, 22.244], [0.475, 4.375, 23.7], [5.859, 4.124, 19.443], [5.727, 9.587, 21.754], [2.224, 6.867, 21.934], [5.728, 3.082, 23.339], [2.226, 1.614, 21.95], [9.345, 8.063, 18.067], [5.723, 6.861, 21.942], [0.346, 8.242, 20.018], [2.221, 9.59, 21.748], [9.226, 4.339, 21.749], [2.226, 3.086, 23.334], [5.727, 1.611, 21.957], [5.813, 9.768, 19.536], [0.877, 1.31, 16.148], [9.224, 1.615, 21.952], [7.475, 0.498, 22.245], [9.094, 5.577, 18.104], [4.0, 5.629, 20.002], [6.299, 3.153, 17.647], [2.222, 8.331, 23.328], [7.211, 7.528, 16.407], [2.437, 4.162, 19.607], [0.473, 5.749, 22.227], [7.478, 4.373, 23.707], [9.218, 9.59, 21.752], [9.067, 4.26, 19.658], [0.376, 6.824, 18.532], [0.474, 7.179, 23.754], [2.527, 8.608, 12.693], [7.267, 7.996, 12.316], [6.25, 2.655, 11.816], [4.051, 1.812, 17.763], [5.338, 9.243, 15.732], [9.547, 8.5, 15.322], [0.799, 6.854, 16.534], [1.077, 2.956, 13.444], [0.605, 0.783, 12.182], [7.502, 4.554, 15.558], [2.749, 3.026, 11.973], [8.403, 1.869, 16.14], [7.235, 6.704, 9.527], [7.526, 0.35, 20.118]]}, "structure_after_r2SCAN": {"cell_angstrom": [10.5, 10.5, 29.0], "elements": "O O Si O Si O O O O O Si Si O O O O O O O Si O O Si O O O O O Si O O O O Si O Si O Si O O Si O O O Si O O O Si O Si Si Si Si Si O O O O O O O O O Si Si Si Si O Si O Si O O O Hf O O O O O O O Hf Hf O O O O O Hf Hf O O O O O O Hf Hf O O Hf O Hf O O Hf Hf O Hf Hf O O Hf O Hf O O Hf O O O O O O Hf O Hf O O Hf O O O Hf O Hf Hf O O Hf Hf O Ba O O Ag Ba Ba O O Ag Ba Ag O Ag O", "tags": "11101100100001111100010011001010101110101001101101000000001100000111111121221212111222211121221111211111122112211222122221212222112211121122211211111111111111", "positions_angstrom": [[0.397, 5.373, 12.236], [10.359, 4.659, 9.65], [1.3, 0.734, 9.296], [2.556, 7.418, 8.696], [0.692, 4.455, 13.617], [9.85, 0.258, 13.598], [2.048, 0.667, 7.87], [3.734, 3.728, 5.936], [1.323, 9.628, 9.787], [0.396, 8.59, 7.652], [4.088, 7.032, 8.346], [5.14, 9.681, 6.817], [4.251, 5.845, 7.259], [9.97, 4.136, 14.618], [6.286, 8.985, 10.162], [2.413, 5.198, 17.328], [0.424, 7.215, 10.064], [2.892, 6.381, 11.69], [7.866, 5.01, 7.547], [4.957, 4.532, 6.62], [5.914, 10.472, 8.019], [8.271, 10.429, 9.206], [1.022, 4.642, 8.51], [4.654, 8.32, 7.556], [8.584, 1.973, 10.795], [7.138, 0.172, 12.074], [7.579, 8.41, 7.848], [7.849, 2.363, 8.286], [2.208, 5.984, 15.828], [9.134, 9.117, 5.775], [1.924, 5.173, 14.453], [1.551, 3.405, 7.598], [6.982, 4.344, 9.892], [1.189, 8.236, 9.0], [8.596, 6.378, 13.782], [10.322, 5.86, 10.811], [4.95, 9.284, 12.565], [7.139, 3.821, 8.366], [4.478, 4.301, 10.98], [9.204, 5.132, 5.404], [3.475, 5.54, 10.531], [6.347, 9.361, 5.742], [3.873, 10.435, 6.144], [2.4, 4.945, 9.414], [6.336, 9.269, 11.822], [7.524, 7.031, 5.661], [6.625, 5.323, 12.259], [1.969, 1.496, 10.493], [2.306, 0.413, 6.286], [8.157, 2.477, 13.304], [7.704, 5.474, 5.998], [7.001, 9.549, 8.842], [0.225, 5.644, 5.792], [2.143, 3.384, 6.056], [7.676, 8.526, 6.222], [5.615, 3.677, 7.837], [6.231, 4.824, 5.592], [2.024, 1.841, 5.552], [4.672, 6.472, 9.722], [10.33, 1.355, 8.89], [0.423, 7.21, 5.336], [0.58, 5.734, 7.385], [1.295, 9.807, 5.62], [1.266, 4.502, 5.227], [0.193, 8.676, 6.06], [6.078, 4.159, 11.254], [7.829, 6.49, 12.441], [8.784, 1.451, 9.298], [8.76, 6.259, 11.078], [2.116, 0.202, 15.767], [3.595, 0.771, 15.564], [7.55, 1.744, 12.05], [9.342, 6.948, 21.544], [1.575, 2.672, 18.851], [7.593, 9.7, 23.317], [5.845, 8.412, 22.937], [4.232, 3.164, 19.153], [2.347, 4.428, 21.354], [1.909, 10.325, 17.41], [4.097, 2.018, 23.376], [1.779, 9.484, 14.805], [0.613, 5.396, 19.606], [9.586, 2.857, 18.034], [9.349, 3.169, 22.942], [0.594, 0.584, 21.843], [5.851, 4.42, 21.357], [0.598, 2.018, 23.371], [2.496, 7.714, 18.39], [7.574, 5.635, 19.701], [5.174, 8.361, 17.979], [9.343, 8.412, 22.936], [7.614, 7.028, 17.847], [4.09, 9.702, 23.312], [7.594, 7.26, 23.364], [6.259, 0.329, 17.496], [5.957, 5.71, 17.634], [4.018, 10.454, 19.664], [9.317, 0.232, 17.706], [7.594, 5.829, 21.837], [7.71, 1.739, 17.831], [3.637, 6.77, 15.79], [7.587, 3.076, 19.525], [4.181, 6.715, 17.782], [0.586, 0.33, 19.665], [2.213, 9.502, 19.267], [4.092, 7.262, 23.363], [4.094, 4.457, 23.309], [9.792, 2.0, 14.51], [0.465, 1.423, 17.854], [0.59, 9.703, 23.308], [4.093, 5.831, 21.837], [9.272, 9.473, 19.256], [7.483, 8.433, 19.294], [7.599, 2.016, 23.378], [4.095, 0.584, 21.849], [0.596, 4.459, 23.305], [5.956, 4.211, 19.098], [5.848, 9.67, 21.359], [2.345, 6.95, 21.539], [5.849, 3.166, 22.944], [2.347, 1.698, 21.555], [9.456, 8.107, 17.69], [5.844, 6.944, 21.547], [0.477, 8.309, 19.621], [2.342, 9.674, 21.354], [9.347, 4.423, 21.354], [2.348, 3.17, 22.94], [5.848, 1.695, 21.562], [5.914, 9.82, 19.168], [0.923, 1.403, 15.81], [9.345, 1.699, 21.558], [7.596, 0.581, 21.85], [9.195, 5.631, 17.698], [4.127, 5.712, 19.613], [6.376, 3.18, 17.347], [2.344, 8.414, 22.933], [7.268, 7.657, 16.064], [2.559, 4.231, 19.242], [0.594, 5.833, 21.832], [7.599, 4.456, 23.312], [9.339, 9.674, 21.357], [9.184, 4.352, 19.272], [0.505, 6.892, 18.142], [0.595, 7.263, 23.359], [2.523, 8.69, 12.524], [7.236, 7.999, 12.292], [6.191, 2.621, 11.704], [4.174, 2.002, 17.244], [5.414, 9.377, 15.424], [9.582, 8.55, 15.037], [0.925, 6.912, 16.138], [1.084, 2.949, 13.186], [0.59, 0.813, 12.032], [7.47, 4.521, 15.306], [2.956, 2.909, 12.052], [8.424, 1.918, 15.894], [7.135, 6.704, 9.496], [7.644, 0.433, 19.717]]}, "run_times": ["melt and quench of 2 cells with the learned potential PET-MAD, 64 runs (158 atoms): 1,926 to 5,491 s each on 4 vCPUs (AMD EPYC, Intel Xeon).", "r²SCAN relaxation, 122 runs (158 atoms): 113 to 1,238 s each on 16 vCPUs (AMD EPYC, Intel Xeon).", "HSE06 single point, 3 runs (158 atoms): 436 to 869 s each on 16 vCPUs (AMD EPYC, Intel Xeon)."]}